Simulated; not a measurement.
{"formula": "CuAlBr4", "space_group": "P-42c", "property": "Bader charges", "method": {"name": "r²SCAN+rVV10, with Bader's analysis of the density", "program": "our DFT code", "known_error": "In our tests on over 100 crystals, our DFT code's and VASP's mean charges of an element differed by 0.01 e in the median, and by about 0.3 e at most, in perchlorates, where our DFT code's match a calculation with all the electrons."}, "notes": ["A Bader charge is not an oxidation state: in a salt it's usually smaller, and in an alloy it also counts how the atoms share the space.", "Our own script averages the atoms' charges, and gives any maximum of the density on a bond between two like atoms of a non-metal or metalloid to those atoms.", "The remaining notes are on the crystal's structure and ground state.", "r²SCAN+rVV10 puts Cu's and Ag's filled d levels too high, so such a compound's gap is typically 1 to 2 eV too narrow, and can close."], "values": {"mean_charges_e": {"Cu": 0.54, "Al": 2.35, "Br": -0.72}, "mean_basin_volumes_Å3": {"Cu": 15.7, "Al": 5.4, "Br": 36.4}}, "structure": {"cell": {"a": 5.617, "c": 10.573}, "sites": [["Cu", "2e", 0, 0, 0], ["Al", "2b", 0.5, 0, 0.25], ["Br", "8n", 0.2479, 0.265, 0.6267]], "relaxed_in": "r²SCAN+rVV10", "starting_structure": "a measured one from the Crystallography Open Database"}, "ground_state": {"method": "r²SCAN+rVV10", "program": "our DFT code", "energy_above_hull_meV_per_atom": 0, "magnetic_order": "none"}, "run_times": {"this_property": ["Our DFT code, r²SCAN+rVV10 single point with Bader charges (12 atoms, 128 k-points): 22 s on 4 vCPUs (AMD EPYC)."]}}